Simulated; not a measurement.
{"formula": "Ca2O(SO4)", "space_group": "C2/m", "property": "Bader charges", "method": {"name": "r²SCAN, with Bader's analysis of the density", "program": "our DFT code", "known_error": "In our tests on over 100 crystals, our DFT code's and VASP's mean charges of an element differed by 0.01 e in the median, and by about 0.3 e at most, in perchlorates, where our DFT code's match a calculation with all the electrons."}, "notes": ["A Bader charge is not an oxidation state: in a salt it's usually smaller, and in an alloy it also counts how the atoms share the space.", "Our own script averages the atoms' charges, and gives any maximum of the density on a bond between two like atoms of a non-metal or metalloid to those atoms.", "The remaining notes are on the crystal's structure and ground state.", "The gap in r²SCAN is typically 20 to 30% too narrow, by our tests."], "structure": {"cell": {"a": 12.158, "b": 5.533, "c": 6.926, "beta": 110.62}, "sites": [["Ca", "4i", 0.0076, 0, 0.7697], ["Ca", "4i", 0.3537, 0, 0.8845], ["S", "4i", 0.3147, 0, 0.3562], ["O", "4g", 0, 0.2495, 0], ["O", "4i", 0.1957, 0, 0.3654], ["O", "4i", 0.4019, 0, 0.5664], ["O", "8j", 0.1712, 0.2818, 0.7617]], "relaxed_in": "r²SCAN", "starting_structure": "a calculated one from the Open Quantum Materials Database"}, "values": {"mean_charges_e": {"Ca": 1.6, "S": 4.07, "O": -1.45}, "mean_basin_volumes_Å3": {"Ca": 13.2, "S": 3.4, "O": 15.8}}, "ground_state": {"method": "r²SCAN", "program": "our DFT code", "energy_above_hull_meV_per_atom": 99, "magnetic_order": "none"}, "run_times": {"this_property": ["Our DFT code, r²SCAN single point with Bader charges (16 atoms, 200 k-points): 6 s on 16 vCPUs (AMD EPYC)."]}}